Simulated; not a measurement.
{"material": "amorphous SiO₂/largely crystalline HfO₂ with an oxide layer of 75% Ba and 25% W", "family": "dipole layers between amorphous silica and largely crystalline hafnia", "design": {"dopant": "W", "codopant": "Ba", "share": 75}, "added_cations_1e14_per_cm2": {"Ba": 5.44, "W": 1.81}, "method": "Learned potentials made this structure. NEP89 quenched the two films, and PET-MAD relaxed them, and then, with every mass set to 25 u, melted the middle of the stack at 5000 K, held it at 3200 K for 4.5 ps, cooled it to 1400 K in 9 ps and then to 100 K, and relaxed it. r²SCAN at 500 eV (PAW, Γ point, dipole correction) then relaxed it for up to 12 steps, towards 0.12 eV/Å. Atoms tagged 0 stayed where the potentials put them, and those tagged 2 moved as one body. The undoped stacks' and crystalline oxides' values were calculated beforehand in the DFT code, with the same PAW files. A threshold shift is the vacuum step of a blank, which is the same stack with a layer of HfO₂, less this stack's.", "check_against_measurements": "This method missed its check: for six elements, differences between mean shifts were 0.32 V off, where 0.25 was allowed and predicting no change gives 0.44. That supports a large change's direction, and not its size. The other quantities are unchecked. No measured shift was compared for Ba. No measured shift was compared for W.", "limits": "There is no silicon channel, gate metal or fixed charge, and the layer was put at the interface by hand. The potentials have no explicit long-range electrostatics. PET-MAD's energies favour large dipoles more than r²SCAN's do, so it probably exaggerates differences between layers. The slab's free faces can set its gap. The melt's height is fixed by an assumed volume for each oxide, which the added thickness mostly repeats.", "note": "This is one small glass. Its step scatters from glass to glass by 0.6 to 1.2 V, depending on the layer, so only the mean of many is a prediction. A state's shares are as the DFT code divides it among the atoms, and another division would give other shares.", "zero_of_the_shifts": "The blank only adds HfO₂ to HfO₂, which should shift nothing, yet its vacuum step lies 0.26 ± 0.05 V from that of the stack with no layer, for an unknown cause. So the zero of these shifts is unsure by about that much, and those from the blank were mostly more negative than the measured ones.", "threshold_shift_of_all_cells_V": {"mean": -1.109, "standard_error": 0.077, "cells": 126, "mean_from_the_stack_with_no_layer": -0.844}, "r2SCAN": {"vacuum_step_hafnia_less_silica_eV": 0.199, "slab_gap_eV": 3.457, "highest_filled_state_shares": {"Si": 0.0, "O": 0.93, "Hf": 0.05, "Ba": 0.01, "W": 0.0}, "lowest_empty_state_shares": {"Si": 0.04, "O": 0.44, "Hf": 0.01, "Ba": 0.03, "W": 0.48}, "threshold_shift_V": -2.281, "largest_force_left_eV_per_angstrom": 0.117, "dopants": {"Ba": {"effective_coordination_number": 5.69, "oxygen_bond_angstrom": 2.717, "share_of_its_oxygens_on_Si": 0.52, "share_of_its_oxygens_on_Hf": 0.45}, "W": {"effective_coordination_number": 4.0, "oxygen_bond_angstrom": 1.809, "share_of_its_oxygens_on_Si": 0.4, "share_of_its_oxygens_on_Hf": 0.2}}, "Si_O_Si_bridges": 43, "oxygens_on_one_Si": 10, "O_O_bonds": 0}, "structure_from_the_learned_potentials": {"cell_angstrom": [10.5, 10.5, 30.0], "elements": "Si Si Si O O Si O Si O O O O O Si O Si O Si O O O Si O O Si O O O O O Si Si Si O Si Si O Si O O O O Si O Si O O O O O Si Si O O O Si Si O O O Si O O Si O O O O O O O O Hf O O O Hf O O O O O O O O O O O Hf Hf O O O O Hf O Hf Hf Hf Hf Hf O O O O Hf O Hf O Hf Hf O O O O Hf O O Hf O Hf Hf Hf O O Hf Hf O Hf Hf O O O O Hf O O O O O O O O O Ba W Ba O O Ba O O O Ba O O O W O Ba Ba O O O", "tags": "10000010011110101010001000001111110011000001101000111111111011110110100012221221221222211111122111212121121212221121112221122111221221211122122111111111111111111111", "positions_angstrom": [[4.976, 4.538, 11.027], [4.351, 6.326, 8.848], [2.448, 8.462, 7.999], [2.838, 4.144, 6.159], [7.627, 9.33, 5.301], [5.653, 1.527, 7.748], [5.172, 0.732, 9.061], [7.677, 0.293, 5.995], [6.146, 0.677, 6.429], [10.232, 10.348, 11.415], [10.12, 5.369, 13.996], [4.339, 5.996, 10.468], [8.192, 4.824, 12.241], [7.079, 5.138, 6.101], [9.884, 8.288, 12.903], [1.261, 4.443, 6.409], [1.244, 3.25, 10.366], [0.442, 7.311, 6.349], [4.175, 9.544, 10.941], [1.574, 8.473, 6.615], [0.241, 3.421, 5.607], [9.214, 2.897, 5.924], [9.282, 4.196, 9.871], [8.537, 1.519, 5.265], [8.112, 7.9, 5.931], [5.745, 7.101, 8.689], [7.882, 7.853, 7.552], [10.353, 6.924, 7.8], [8.911, 1.307, 9.802], [6.877, 2.868, 17.075], [0.352, 7.187, 9.332], [9.503, 8.867, 11.457], [7.979, 4.812, 10.662], [0.804, 5.839, 10.075], [7.291, 6.694, 8.541], [4.309, 4.074, 6.837], [7.782, 9.468, 13.865], [8.58, 5.34, 13.77], [3.362, 9.729, 8.347], [4.557, 2.524, 7.15], [8.149, 4.062, 5.54], [8.451, 0.153, 7.413], [8.473, 1.536, 8.282], [9.767, 7.883, 10.262], [3.887, 10.497, 9.69], [7.405, 5.312, 7.693], [1.516, 8.305, 9.315], [3.285, 7.091, 7.913], [7.002, 2.208, 8.351], [9.685, 7.836, 5.497], [8.797, 8.188, 14.169], [8.717, 0.569, 11.2], [7.789, 6.362, 10.054], [3.916, 3.375, 10.759], [8.109, 1.308, 12.429], [6.671, 4.138, 16.054], [4.716, 5.133, 14.107], [8.02, 9.519, 11.118], [6.39, 1.688, 14.505], [4.376, 4.826, 8.272], [2.553, 2.499, 10.999], [6.46, 4.211, 10.409], [2.758, 1.1, 10.147], [0.404, 4.345, 9.552], [0.984, 4.418, 8.028], [2.297, 2.127, 12.519], [9.31, 8.162, 15.642], [9.368, 2.627, 7.522], [9.299, 1.921, 14.689], [7.318, 6.586, 5.367], [1.026, 5.926, 5.771], [5.529, 4.662, 5.912], [5.807, 10.242, 20.259], [3.791, 6.453, 22.913], [6.278, 1.207, 24.672], [3.791, 9.953, 22.915], [8.686, 2.958, 20.595], [6.321, 6.454, 22.715], [1.074, 6.449, 22.736], [7.519, 4.521, 20.073], [6.277, 4.705, 24.669], [3.479, 1.199, 24.733], [9.907, 1.212, 21.105], [8.718, 8.201, 24.735], [1.033, 4.7, 24.692], [6.278, 8.21, 24.665], [9.048, 2.946, 22.921], [7.791, 4.507, 14.94], [9.331, 9.805, 20.494], [7.908, 6.779, 20.475], [4.692, 8.436, 21.144], [4.794, 1.265, 21.141], [6.051, 6.632, 19.695], [6.32, 9.96, 22.711], [2.33, 6.45, 24.316], [9.944, 7.908, 21.112], [4.043, 6.524, 20.522], [2.383, 4.715, 18.049], [10.165, 1.198, 23.215], [0.756, 1.328, 19.109], [7.571, 9.951, 24.3], [4.847, 4.652, 21.073], [1.075, 9.951, 22.735], [4.033, 5.772, 18.63], [7.41, 1.401, 20.117], [2.33, 2.949, 24.315], [2.539, 3.569, 16.546], [10.162, 4.698, 23.218], [3.953, 9.998, 19.313], [7.571, 6.451, 24.302], [2.33, 9.95, 24.316], [9.047, 9.949, 22.919], [4.322, 8.449, 16.175], [1.487, 0.636, 17.495], [6.322, 2.949, 22.713], [3.315, 2.969, 20.624], [2.302, 7.655, 20.447], [6.284, 10.497, 18.311], [7.57, 2.948, 24.302], [3.478, 8.2, 24.732], [4.909, 4.703, 23.196], [5.826, 4.65, 18.968], [0.792, 6.188, 20.494], [1.075, 2.945, 22.733], [3.793, 2.952, 22.917], [2.694, 9.717, 20.759], [7.842, 1.223, 18.007], [0.821, 5.873, 18.576], [4.908, 8.204, 23.194], [4.91, 1.203, 23.195], [1.791, 3.101, 19.178], [1.034, 8.202, 24.693], [8.717, 4.698, 24.733], [0.855, 9.788, 19.854], [10.164, 8.201, 23.218], [8.752, 7.078, 18.853], [2.244, 1.224, 20.68], [9.952, 4.728, 21.102], [1.034, 1.202, 24.693], [8.72, 1.197, 24.734], [2.444, 5.022, 20.69], [9.048, 6.45, 22.923], [3.477, 4.702, 24.731], [7.909, 0.231, 16.19], [2.094, 10.097, 12.512], [7.908, 0.871, 14.457], [1.094, 3.492, 14.522], [2.356, 6.539, 16.555], [5.218, 4.841, 12.594], [6.946, 8.033, 17.15], [2.403, 8.255, 14.239], [9.442, 2.515, 18.809], [5.162, 6.696, 14.462], [3.949, 1.224, 17.116], [7.893, 6.876, 13.744], [6.451, 5.334, 17.141], [4.451, 3.131, 18.96], [3.386, 7.233, 15.282], [7.484, 8.892, 20.5], [5.932, 7.973, 12.037], [0.558, 8.447, 17.443], [3.141, 5.417, 14.252], [9.259, 10.362, 18.593], [5.274, 4.064, 15.172]]}, "structure_after_r2SCAN": {"cell_angstrom": [10.5, 10.5, 30.0], "elements": "Si Si Si O O Si O Si O O O O O Si O Si O Si O O O Si O O Si O O O O O Si Si Si O Si Si O Si O O O O Si O Si O O O O O Si Si O O O Si Si O O O Si O O Si O O O O O O O O Hf O O O Hf O O O O O O O O O O O Hf Hf O O O O Hf O Hf Hf Hf Hf Hf O O O O Hf O Hf O Hf Hf O O O O Hf O O Hf O Hf Hf Hf O O Hf Hf O Hf Hf O O O O Hf O O O O O O O O O Ba W Ba O O Ba O O O Ba O O O W O Ba Ba O O O", "tags": "10000010011110101010001000001111110011000001101000111111111011110110100012221221221222211111122111212121121212221121112221122111221221211122122111111111111111111111", "positions_angstrom": [[4.965, 4.602, 11.064], [4.351, 6.326, 8.848], [2.448, 8.462, 7.999], [2.838, 4.144, 6.159], [7.627, 9.33, 5.301], [5.653, 1.527, 7.748], [5.177, 0.725, 9.05], [7.677, 0.293, 5.995], [6.146, 0.677, 6.429], [10.179, 10.425, 11.445], [10.101, 5.529, 13.987], [4.308, 6.03, 10.462], [8.17, 4.958, 12.267], [7.079, 5.138, 6.101], [9.858, 8.376, 12.919], [1.261, 4.443, 6.409], [1.253, 3.284, 10.356], [0.442, 7.311, 6.349], [4.129, 9.582, 10.939], [1.574, 8.473, 6.615], [0.241, 3.421, 5.607], [9.214, 2.897, 5.924], [9.271, 4.204, 9.902], [8.537, 1.519, 5.265], [8.112, 7.9, 5.931], [5.745, 7.101, 8.689], [7.882, 7.853, 7.552], [10.353, 6.924, 7.8], [8.939, 1.313, 9.777], [6.814, 3.102, 17.047], [0.331, 7.218, 9.34], [9.475, 8.931, 11.469], [7.982, 4.867, 10.694], [0.764, 5.863, 10.075], [7.291, 6.694, 8.541], [4.309, 4.074, 6.837], [7.767, 9.628, 13.874], [8.56, 5.494, 13.793], [3.362, 9.729, 8.347], [4.557, 2.524, 7.15], [8.149, 4.062, 5.54], [8.451, 0.153, 7.413], [8.473, 1.536, 8.282], [9.779, 7.96, 10.268], [3.87, 10.526, 9.683], [7.405, 5.312, 7.693], [1.516, 8.309, 9.307], [3.285, 7.091, 7.913], [7.002, 2.208, 8.351], [9.685, 7.836, 5.497], [8.773, 8.341, 14.193], [8.666, 0.627, 11.192], [7.843, 6.394, 10.027], [3.927, 3.426, 10.763], [7.996, 1.423, 12.338], [6.624, 4.393, 16.076], [4.653, 5.323, 14.119], [7.992, 9.566, 11.095], [6.381, 1.882, 14.423], [4.376, 4.826, 8.272], [2.567, 2.553, 10.995], [6.452, 4.294, 10.448], [2.772, 1.168, 10.112], [0.388, 4.363, 9.558], [0.984, 4.418, 8.028], [2.313, 2.198, 12.518], [9.304, 8.368, 15.656], [9.368, 2.627, 7.522], [9.32, 2.078, 14.5], [7.318, 6.586, 5.367], [1.026, 5.926, 5.771], [5.529, 4.662, 5.912], [5.756, 10.622, 20.262], [3.73, 6.863, 22.9], [6.217, 1.616, 24.66], [3.73, 10.362, 22.902], [8.63, 3.35, 20.587], [6.259, 6.863, 22.703], [1.012, 6.859, 22.724], [7.444, 4.895, 20.088], [6.216, 5.114, 24.657], [3.417, 1.609, 24.72], [9.843, 1.613, 21.088], [8.657, 8.61, 24.723], [0.971, 5.109, 24.68], [6.217, 8.619, 24.653], [8.986, 3.356, 22.908], [7.755, 4.679, 14.951], [9.286, 10.184, 20.506], [7.883, 7.123, 20.52], [4.642, 8.848, 21.127], [4.722, 1.661, 21.124], [6.022, 7.023, 19.702], [6.259, 10.37, 22.699], [2.268, 6.86, 24.303], [9.898, 8.302, 21.111], [3.99, 6.94, 20.515], [2.358, 5.063, 18.066], [10.104, 1.608, 23.203], [0.687, 1.701, 19.09], [7.51, 10.361, 24.288], [4.79, 5.06, 21.059], [1.013, 10.361, 22.722], [3.988, 6.195, 18.623], [7.336, 1.778, 20.1], [2.268, 3.358, 24.303], [2.497, 3.914, 16.559], [10.101, 5.107, 23.206], [3.887, 10.424, 19.308], [7.509, 6.86, 24.29], [2.268, 10.36, 24.304], [8.986, 10.358, 22.906], [4.385, 8.606, 16.206], [1.423, 1.025, 17.469], [6.261, 3.359, 22.7], [3.226, 3.356, 20.648], [2.25, 8.057, 20.43], [6.252, 10.81, 18.304], [7.509, 3.357, 24.289], [3.417, 8.61, 24.719], [4.848, 5.112, 23.184], [5.745, 5.055, 19.01], [0.74, 6.592, 20.482], [1.014, 3.354, 22.721], [3.732, 3.361, 22.904], [2.641, 10.123, 20.767], [7.798, 1.546, 18.026], [0.814, 6.26, 18.575], [4.847, 8.614, 23.182], [4.849, 1.612, 23.183], [1.7, 3.475, 19.191], [0.972, 8.611, 24.68], [8.655, 5.107, 24.721], [0.805, 10.18, 19.854], [10.102, 8.61, 23.205], [8.749, 7.389, 18.906], [2.167, 1.616, 20.681], [9.861, 5.157, 21.085], [0.973, 1.612, 24.68], [8.659, 1.606, 24.722], [2.388, 5.418, 20.678], [8.987, 6.86, 22.911], [3.416, 5.112, 24.718], [7.93, 0.526, 16.18], [2.046, 10.196, 12.493], [7.893, 1.05, 14.425], [1.088, 3.672, 14.541], [2.33, 6.814, 16.545], [5.157, 4.943, 12.622], [6.958, 8.348, 17.241], [2.432, 8.54, 14.288], [9.362, 2.887, 18.794], [5.135, 6.884, 14.414], [3.917, 1.635, 17.159], [7.87, 7.029, 13.769], [6.431, 5.608, 17.141], [4.331, 3.567, 18.953], [3.395, 7.462, 15.292], [7.447, 9.264, 20.492], [5.905, 8.112, 12.118], [0.532, 8.788, 17.488], [3.086, 5.641, 14.256], [9.227, 10.712, 18.593], [5.221, 4.29, 15.21]]}, "run_times": ["melt and quench of 2 cells with the learned potential PET-MAD, 64 runs (164 atoms): 1,806 to 5,911 s each on 4 vCPUs (AMD EPYC, Intel Xeon).", "r²SCAN relaxation, 127 runs (164 atoms): 127 to 850 s each on 16 vCPUs (AMD EPYC, Intel Xeon).", "HSE06 single point, 4 runs (164 atoms): 457 to 719 s each on 16 vCPUs (AMD EPYC)."]}